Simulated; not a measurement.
{"formula": "LaNi2B2", "space_group": "C2/c", "property": "relaxed structure and formation energy", "method": {"name": "r²SCAN", "program": "dft", "known_error": "On alloys and other crystals with few anions or none in our tests, it missed measured formation enthalpies by 0.05 eV per atom and volumes by 1.5% on average. Its competing phases and elements may have used any of our builds. Put on one zero, their energies agreed within 0.13 meV per atom in nine of ten, but about one magnetic run in fifty ended in another state."}, "notes": ["A learned potential took the relaxation's first steps, and DFT finished it. No distortion of lower symmetry was looked for, except any that an order of spins or orbitals brings, so the crystal may be unstable against one.", "The hull is built from a list of measured and predicted phases of these elements, in the same method. Most of those were relaxed by a learned potential and then loosely by DFT, which in a few left the potential's cell as it was.", "In our tests the cohesive energies of 22 transition metals missed by 0.4 eV per atom on average, and a compound carries its elements' errors in proportion.", "The states at the Fermi level are averaged over about 0.1 eV.", "The formation energy is relative to double hcp La, ferromagnetic fcc Ni and α-rhombohedral B."], "structure": {"cell": {"a": 8.64, "b": 5.637, "c": 6.748, "beta": 127.02}, "sites": [["La", "4e", 0, 0.1261, 0.25], ["Ni", "8f", 0.1195, 0.405, 0.6968], ["B", "8f", 0.1759, 0.3258, 0.0294]], "relaxed_in": "r²SCAN", "before_relaxation": {"source": "a calculated one, made by putting other elements into a structure from the Materials Project or the Crystallography Open Database and relaxing it with the learned potential PET-OMat", "space_group": "C2/c", "cell": {"a": 8.649, "b": 5.559, "c": 6.894, "beta": 127.52}, "sites": [["La", "4e", 0, 0.1287, 0.25], ["Ni", "8f", 0.1238, 0.4067, 0.7004], ["B", "8f", 0.1732, 0.3258, 0.0245]]}}, "values": {"formation_energy_eV_per_atom": -0.476, "energy_above_hull_meV_per_atom": 21, "cohesive_energy_eV_per_atom": 5.6, "band_gap_eV": 0.0, "states_at_fermi_level_per_eV_per_atom": 0.47, "unenhanced_sommerfeld_coefficient_mJ_per_K2_per_mol_of_atoms": 1.12, "density_g_per_cm3": 7.03, "volume_Å3_per_atom": 13.12, "magnetic_order": "none", "dimensions_of_bonding": 3, "is_polar": false, "nearest_neighbours_Å": {"B–B": 1.77, "Ni–B": 2.04, "La–B": 2.81}, "neighbours": {"La": "6 B (2 at 2.81, 2 at 2.92 and 2 at 2.98 Å), 10 Ni at 2.94 to 3.39 Å and 4 La (2 at 3.66 and 2 at 3.80 Å) [2 more B at 3.46 Å]", "Ni": "4 B at 2.04 to 2.12 Å, 2 Ni at 2.42 and 2.56 Å and 5 La at 2.94 to 3.39 Å", "B": "1 B at 1.77 Å, 4 Ni at 2.04 to 2.12 Å and 3 La (1 at 2.81, 1 at 2.92 and 1 at 2.98 Å)"}, "lowest_mixture_of_other_formulas": [{"formula": "LaNi3B", "space_group": "Imma", "share_of_atoms": 0.667, "formation_energy_eV_per_atom": -0.433, "structure_is_from": "the Materials Project"}, {"formula": "LaB4", "space_group": "P4/mbm", "share_of_atoms": 0.333, "formation_energy_eV_per_atom": -0.623, "structure_is_from": "the Materials Project"}], "energy_above_that_mixture_meV_per_atom": 21}, "notes_on_the_results": {"notes": ["Learned potentials relaxed some other structures of this formula and put them higher, and DFT didn't calculate them. The nearest is in space group I4/mmm, and is estimated to lie about 90 meV per atom higher.", "The relaxed crystal is itself among the listed phases, one built by analogy with a form of SmNi₂B₂.", "No lower state came from starting with parallel or opposed spins."]}, "run_times": {"relaxation_and_ground_state": ["The learned potential PET-OMat, first guess at the structure, which DFT may not use (10 atoms): 9 s on 4 vCPUs (AMD EPYC).", "r²SCAN single point, 3 runs (10 atoms): from 11 s (245 k-points, light settings) to 18 s (72 k-points, spin-polarised) on 4 vCPUs (AMD EPYC), summing to 40 s.", "r²SCAN single point, 9 runs: from 7 s (10 atoms, 245 k-points, spin-polarised, light settings) to 13 s (20 atoms, 120 k-points, spin-polarised, light settings) on 16 vCPUs (AMD EPYC), summing to 84 s.", "r²SCAN relaxation (10 atoms, 336 k-points, 6 steps): 13 s on 16 vCPUs (AMD EPYC).", "r²SCAN single point with band energies (10 atoms, 336 k-points, bands at 490 k-points): 17 s on 16 vCPUs (AMD EPYC).", "Together these used 34 vCPU-minutes."]}}